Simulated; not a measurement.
{"formula": "RbCu2BrCl2", "space_group": "P2_1/m", "property": "Bader charges", "method": {"name": "r²SCAN+rVV10, with Bader's analysis of the density", "program": "our DFT code", "known_error": "In our tests on over 100 crystals, our DFT code's and VASP's mean charges of an element differed by 0.01 e in the median, and by about 0.3 e at most, in perchlorates, where our DFT code's match a calculation with all the electrons."}, "notes": ["A Bader charge is not an oxidation state: in a salt it's usually smaller, and in an alloy it also counts how the atoms share the space.", "Our own script averages the atoms' charges, and gives any maximum of the density on a bond between two like atoms of a non-metal or metalloid to those atoms.", "The remaining notes are on the crystal's structure and ground state.", "r²SCAN binds monovalent Cu in halides too weakly against divalent Cu and the metal, by 0.3 to 0.5 eV for each Cu atom in our tests against measurement. So it makes the real CuCl, CuBr and CuI unstable, and halides with less Cu too stable.", "r²SCAN+rVV10 puts Cu's and Ag's filled d levels too high, so such a compound's gap is typically 1 to 2 eV too narrow, and can close."], "values": {"mean_charges_e": {"Rb": 0.87, "Cu": 0.53, "Br": -0.53, "Cl": -0.7}, "mean_basin_volumes_Å3": {"Rb": 27.4, "Cu": 13.2, "Br": 32.0, "Cl": 29.4}}, "structure": {"cell": {"a": 7.499, "b": 5.275, "c": 7.751, "beta": 109.52}, "sites": [["Rb", "2e", 0.1629, 0.25, 0.3292], ["Cu", "4f", 0.3859, 0.4978, 0.8353], ["Br", "2e", 0.689, 0.25, 0.9145], ["Cl", "2e", 0.112, 0.25, 0.7417], ["Cl", "2e", 0.6202, 0.25, 0.4096]], "relaxed_in": "r²SCAN+rVV10", "starting_structure": "a calculated one, made by putting other elements into a structure from the Materials Project or the Crystallography Open Database and relaxing it with the learned potential PET-OMat"}, "ground_state": {"method": "r²SCAN+rVV10", "program": "our DFT code", "energy_above_hull_meV_per_atom": 19, "magnetic_order": "none"}, "run_times": {"this_property": ["Our DFT code, r²SCAN+rVV10 single point with Bader charges (12 atoms, 144 k-points): 17 s on 16 vCPUs (Intel Xeon)."]}}